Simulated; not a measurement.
{"formula": "RbTl2TiCl6", "space_group": "P-1", "property": "refractive index and optical absorption", "method": {"name": "r²SCAN+U+rVV10 by independent particles, moved to HSE06's gap, without excitons, local fields, phonons or spin–orbit coupling", "program": "dft", "known_error": "We have no test on magnets, and in our tests on 54 other crystals with direct gaps over 1.2 eV, it missed the refractive index measured below the gap by 3% on average."}, "notes": ["In a magnet one shift for all transitions is crude, and those within an ion's own shell, which colour many such crystals, are missing. If p, d or f levels of Tl form a band edge, spin–orbit coupling mixes them, which can brighten a weak or forbidden transition, though not one that parity forbids, and can shrink the spread between polarisations.", "The onsets share the error of HSE06's gap. In our tests on 44 magnetic insulators of 3d metals, HSE06 missed the measured gap, mostly an edge of absorption, by 0.7 eV on average, and was usually too wide.", "Coordinates of k are in the reciprocal axes of the conventional cell.", "The remaining notes are on the crystal's structure and ground state.", "In our tests on five chlorides and bromides, the gap in r²SCAN with a U was up to 1.5 eV too narrow.", "r²SCAN+U+rVV10 can choose the wrong magnetic order, or give one to a crystal that really has none.", "A U can give moments to a compound with one d electron that really has none, as it does the metal SrVO₃, and VO₂, whose ions really pair.", "With a U, an order of the d orbitals can distort a crystal far more than it really does."], "caution": "Some of these results are doubtful; see the notes after them.", "values": {"refractive_index_at_long_wavelengths": 1.85, "electronic_permittivity": 3.44, "refractive_index_at_589_nm": 1.9, "refractive_index_at_589_nm_by_polarisation": {"at 40° from a": 1.89, "at 8° from c": 1.9, "at 29° from b": 1.92}, "birefringence_at_long_wavelengths": 0.024, "birefringence_at_589_nm": 0.029, "abbe_number": null, "onset_of_direct_absorption_at_1_per_μm_eV": 4.19, "onset_above_band_gap_eV": 1.62, "onset_of_direct_absorption_at_10_per_μm_eV": 4.72, "direct_absorption_at_589_nm_per_μm": 0, "efficiency_of_an_ideal_solar_cell_0.5_μm_thick_by_direct_absorption_percent": 1.2}, "structure": {"cell": {"a": 6.979, "b": 7.208, "c": 7.209, "alpha": 67.82, "beta": 67.4, "gamma": 67.87}, "sites": [["Rb", "1a", 0, 0, 0], ["Tl", "2i", 0.2562, 0.2737, 0.2549], ["Ti", "1h", 0.5, 0.5, 0.5], ["Cl", "2i", 0.1798, 0.6742, 0.3745], ["Cl", "2i", 0.3048, 0.6197, 0.8173], ["Cl", "2i", 0.3856, 0.1852, 0.6723]], "relaxed_in": "r²SCAN+U+rVV10 (U = 1.4 eV on Ti)", "starting_structure": "a calculated one from the Alexandria database"}, "ground_state": {"method": "r²SCAN+U+rVV10", "program": "dft", "energy_above_hull_meV_per_atom": 29, "magnetic_order": "ferromagnetic", "kind_of_order_is_decided_in_this_method": false}, "notes_on_the_results": {"notes": ["Every transition is moved up by 0.94 eV, which makes the least direct gap 2.75 eV, as in HSE06. The band gap in HSE06 is 2.57 eV, and without phonons nothing is absorbed between the two.", "The transition across r²SCAN+U+rVV10's least direct gap, at a point near k = (0.5, 0.09, 0.32), is forbidden or nearly so: its Kane energy 2|p|²/m is under 0.01 eV. The first transition at that point whose mean Kane energy is 1 eV or more lies 2.94 eV higher.", "Direct absorption that is under 1 per μm, but can still matter in a thick piece, begins at the least direct gap of 2.75 eV.", "Some polarisation reaches 1 per μm at 2.79 eV, but from 2.89 to 4.17 eV none does, and only at 4.27 eV do they all. The first polarisation lies at 31° from b and the last at 16° from a, 66° apart. In between, the strongest absorption falls back to 0.00 per μm, at 3.19 eV.", "Up to 10 eV, the mean ε₂, smoothed by 0.1 eV, has peaks of 1.5 at 5.0 eV and 6.2 at 7.5 eV.", "The mean index rises by 0.0393 from 656 to 486 nm, for an Abbe number of 23.0, which doesn't count, since the crystal absorbs at or near those wavelengths.", "Sunlight (AM1.5G) offers 5.4 mA/cm² above the band gap of 2.57 eV, of which a film 500 nm thick on a mirror, with no reflection at its front, absorbs 0.6 by direct transitions. With only the radiative loss of a perfect absorber with that gap, a film's efficiency would be 1.2%.", "A weaker band lies below the main absorption, and the onset at 1 per μm may be either's.", "The remaining notes are on the crystal's structure and ground state.", "The crystal's relaxation began in space group R3 with 10 atoms in the primitive cell, and didn't keep that symmetry.", "The magnetic order is undecided, since the lowest states are too close to rank with confidence.", "The gap depends on the order: in r²SCAN+U+rVV10 and on the same k-points, another state, with opposed spins and no net moment, has a gap that is 0.21 eV wider."]}, "run_times": {"this_property": ["HSE06 single point with band energies (10 atoms, 3×3×3 k-mesh, bands at 8 k-points, spin-polarised): 71 s on 16 vCPUs (Intel Xeon).", "r²SCAN+U+rVV10 single point with independent-particle optics (10 atoms, 150 k-points, 103 bands, k·p interpolation between the k-points, spin-polarised): 82 s on 16 vCPUs (Intel Xeon).", "r²SCAN+U+rVV10 single point with independent-particle optics (10 atoms, 150 k-points, 1 k-point for the optics, 25 empty bands, spin-polarised): 1.9 min on 16 vCPUs (Intel Xeon).", "Together these used 71 vCPU-minutes."]}}